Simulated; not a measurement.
{"material": "amorphous SiO₂/largely crystalline HfO₂ with an oxide layer of 75% Al and 25% Lu", "family": "dipole layers between amorphous silica and largely crystalline hafnia", "design": {"dopant": "Al", "codopant": "Lu", "share": 25}, "added_cations_1e14_per_cm2": {"Al": 5.44, "Lu": 1.81}, "method": "Learned potentials made this structure. NEP89 quenched the two films, and PET-MAD relaxed them, and then, with every mass set to 25 u, melted the middle of the stack at 5000 K, held it at 3200 K for 4.5 ps, cooled it to 1400 K in 9 ps and then to 100 K, and relaxed it. r²SCAN at 500 eV (PAW, Γ point, dipole correction) then relaxed it for up to 12 steps, towards 0.12 eV/Å. Atoms tagged 0 stayed where the potentials put them, and those tagged 2 moved as one body. The undoped stacks' and crystalline oxides' values were calculated beforehand in the DFT code, with the same PAW files. A threshold shift is the vacuum step of a blank, which is the same stack with a layer of HfO₂, less this stack's.", "check_against_measurements": "This method missed its check: for six elements, differences between mean shifts were 0.32 V off, where 0.25 was allowed and predicting no change gives 0.44. That supports a large change's direction, and not its size. The other quantities are unchecked. Measured with Al alone, in other stacks: +40 mV for each 10¹⁴/cm² (Suarez-Segovia et al., IEEE Electron Device Letters), and +0.12 V for 0.56 nm of its oxide (Zheng et al., IEEE Transactions on Electron Devices, 2022). No measured shift was compared for Lu.", "limits": "There is no silicon channel, gate metal or fixed charge, and the layer was put at the interface by hand. The potentials have no explicit long-range electrostatics. PET-MAD's energies favour large dipoles more than r²SCAN's do, so it probably exaggerates differences between layers. The slab's free faces can set its gap. The melt's height is fixed by an assumed volume for each oxide, which the added thickness mostly repeats.", "note": "This is one small glass. Its step scatters from glass to glass by 0.6 to 1.2 V, depending on the layer, so only the mean of many is a prediction. A state's shares are as the DFT code divides it among the atoms, and another division would give other shares.", "zero_of_the_shifts": "The blank only adds HfO₂ to HfO₂, which should shift nothing, yet its vacuum step lies 0.26 ± 0.05 V from that of the stack with no layer, for an unknown cause. So the zero of these shifts is unsure by about that much, and those from the blank were mostly more negative than the measured ones. This layer's mean shift is negative from the blank and positive from the stack with no layer, so the calculation doesn't show which way it moves a threshold.", "threshold_shift_of_all_cells_V": {"mean": -0.041, "standard_error": 0.077, "cells": 127, "mean_from_the_stack_with_no_layer": 0.223}, "r2SCAN": {"vacuum_step_hafnia_less_silica_eV": -0.488, "slab_gap_eV": 3.93, "highest_filled_state_shares": {"O": 0.94, "Si": 0.0, "Hf": 0.06, "Al": 0.0, "Lu": 0.0}, "lowest_empty_state_shares": {"O": 0.53, "Si": 0.08, "Hf": 0.32, "Al": 0.04, "Lu": 0.03}, "threshold_shift_V": -1.435, "largest_force_left_eV_per_angstrom": 0.334, "dopants": {"Al": {"effective_coordination_number": 3.9, "oxygen_bond_angstrom": 1.776, "share_of_its_oxygens_on_Si": 0.37, "share_of_its_oxygens_on_Hf": 0.53}, "Lu": {"effective_coordination_number": 4.15, "oxygen_bond_angstrom": 2.161, "share_of_its_oxygens_on_Si": 0.33, "share_of_its_oxygens_on_Hf": 0.44}}, "Si_O_Si_bridges": 41, "oxygens_on_one_Si": 15, "O_O_bonds": 0}, "structure_from_the_learned_potentials": {"cell_angstrom": [10.5, 10.5, 29.0], "elements": "O O O O O Si O Si O O O O Si O Si O Si O Si O O O O Si O Si Si Si O Si O O O Si O Si Si O Si Si O O Si O O Si O Si O O O O O O O Si Si O O O O Si O O O O O O Si O O Si O O O O Hf O Hf Hf Hf Hf O O O O O O O Hf O O O O O O Hf O Hf Hf O O O O O O Hf O O O O Hf O Hf O O O Hf O Hf O O O O Hf O O O O O Hf Hf Hf O O Hf Hf O O Hf O Hf Hf Hf Al O Al O O O Al Al Lu O O O O Lu O O O O Al Al", "tags": "11101000101010011001111111101001000111111101001000110011101000000100001011211122222121222121112122121111212211212121222222112212221211111211211211111111111111111111", "positions_angstrom": [[4.812, 1.454, 10.876], [2.341, 7.795, 10.142], [6.257, 4.245, 10.546], [7.817, 4.798, 8.243], [1.952, 4.019, 14.458], [1.522, 1.25, 6.493], [5.402, 3.393, 7.986], [4.64, 0.647, 6.624], [7.966, 9.827, 11.202], [2.52, 8.545, 5.673], [3.72, 4.599, 9.959], [1.077, 5.396, 6.973], [4.647, 0.218, 9.719], [9.558, 6.74, 8.205], [8.636, 4.002, 7.087], [9.588, 0.74, 9.303], [1.917, 7.508, 11.666], [3.071, 0.876, 6.379], [10.462, 2.067, 8.846], [6.647, 7.896, 12.414], [2.985, 8.12, 12.736], [7.354, 6.55, 10.004], [5.652, 10.118, 12.853], [9.149, 5.047, 12.093], [9.685, 1.07, 11.876], [2.887, 7.586, 14.309], [6.49, 9.275, 11.637], [1.106, 8.886, 6.39], [8.826, 3.727, 15.257], [4.436, 5.568, 5.991], [0.708, 10.421, 5.93], [0.445, 2.785, 10.215], [4.964, 9.688, 5.99], [10.241, 6.297, 6.785], [1.336, 2.779, 5.887], [0.872, 8.823, 16.99], [3.656, 5.202, 11.438], [7.561, 1.767, 10.277], [2.634, 3.105, 13.349], [8.658, 0.671, 10.629], [4.983, 6.132, 11.629], [9.477, 5.29, 10.497], [2.011, 4.146, 6.519], [0.457, 8.031, 12.116], [1.316, 8.785, 8.017], [4.153, 4.334, 8.471], [3.864, 6.284, 14.449], [5.995, 3.208, 6.462], [0.04, 7.7, 6.007], [4.352, 5.691, 7.612], [9.569, 3.49, 12.405], [10.063, 9.103, 18.006], [7.597, 3.036, 6.356], [9.241, 5.176, 6.118], [3.113, 10.19, 9.63], [0.096, 2.408, 11.748], [6.514, 5.722, 11.165], [9.753, 3.099, 7.828], [7.562, 5.341, 12.414], [5.626, 4.54, 5.597], [3.855, 8.33, 7.911], [4.02, 8.399, 6.282], [4.667, 7.1, 5.546], [5.421, 1.825, 5.858], [1.115, 1.322, 8.038], [5.57, 9.51, 10.298], [2.792, 3.655, 7.873], [5.012, 0.698, 8.208], [2.661, 8.774, 8.934], [3.067, 4.83, 5.477], [3.805, 2.002, 13.897], [8.626, 5.834, 9.173], [2.521, 0.66, 19.82], [4.347, 8.008, 18.555], [2.358, 2.042, 23.521], [6.414, 2.269, 12.768], [5.993, 6.986, 18.014], [1.4, 7.044, 14.578], [7.608, 8.44, 23.094], [2.357, 5.854, 21.999], [0.608, 8.441, 23.097], [0.608, 3.19, 23.096], [7.608, 6.967, 21.706], [1.716, 10.16, 17.419], [0.607, 9.692, 21.512], [0.575, 1.744, 18.713], [0.609, 1.718, 21.707], [5.859, 7.295, 23.52], [0.608, 4.442, 21.514], [10.193, 7.658, 13.951], [9.356, 9.734, 23.468], [8.488, 7.234, 15.234], [0.402, 4.452, 17.501], [9.218, 0.415, 19.935], [9.357, 2.042, 23.52], [5.791, 0.369, 19.918], [4.109, 8.44, 23.098], [7.607, 1.717, 21.706], [2.417, 1.651, 17.616], [5.857, 5.854, 21.998], [3.663, 2.892, 16.613], [4.331, 0.413, 17.642], [5.92, 5.802, 19.754], [9.451, 5.342, 19.873], [2.358, 7.293, 23.523], [7.45, 8.183, 18.004], [5.857, 0.604, 21.996], [9.358, 7.293, 23.522], [6.099, 3.137, 19.252], [2.696, 5.816, 19.755], [4.106, 4.44, 21.515], [4.005, 9.852, 19.403], [7.607, 9.691, 21.51], [8.412, 9.247, 16.5], [4.106, 9.69, 21.513], [1.678, 7.466, 17.292], [2.355, 9.735, 23.471], [2.357, 0.605, 21.997], [0.608, 6.968, 21.707], [9.358, 0.605, 21.995], [5.858, 2.044, 23.521], [5.857, 4.486, 23.473], [2.156, 8.723, 19.633], [3.633, 8.758, 15.088], [7.608, 3.189, 23.097], [4.108, 1.718, 21.708], [7.428, 0.487, 17.57], [4.107, 6.966, 21.71], [7.606, 4.441, 21.513], [2.355, 4.484, 23.473], [4.154, 4.338, 19.273], [9.358, 5.854, 21.998], [7.608, 5.421, 15.555], [5.951, 6.684, 15.902], [1.052, 2.002, 16.117], [0.604, 10.274, 19.383], [0.326, 3.7, 19.316], [9.357, 4.483, 23.47], [2.525, 3.26, 19.04], [7.497, 1.338, 19.334], [5.858, 9.735, 23.47], [7.655, 4.566, 19.394], [0.398, 3.707, 15.717], [4.108, 3.189, 23.098], [4.594, 5.493, 15.804], [8.558, 0.1, 15.01], [4.79, 2.715, 15.353], [2.22, 5.894, 11.736], [1.483, 2.272, 12.563], [3.664, 3.898, 12.391], [2.633, 7.282, 18.763], [5.84, 0.28, 16.717], [7.864, 1.874, 14.388], [6.368, 9.328, 15.905], [9.868, 5.814, 13.296], [5.713, 4.237, 15.197], [8.813, 2.948, 19.148], [5.564, 8.288, 14.326], [10.479, 8.896, 15.619], [7.492, 5.339, 17.488], [6.012, 1.512, 15.457], [4.344, 5.441, 17.55], [6.318, 2.63, 11.019], [4.997, 1.227, 12.744]]}, "structure_after_r2SCAN": {"cell_angstrom": [10.5, 10.5, 29.0], "elements": "O O O O O Si O Si O O O O Si O Si O Si O Si O O O O Si O Si Si Si O Si O O O Si O Si Si O Si Si O O Si O O Si O Si O O O O O O O Si Si O O O O Si O O O O O O Si O O Si O O O O Hf O Hf Hf Hf Hf O O O O O O O Hf O O O O O O Hf O Hf Hf O O O O O O Hf O O O O Hf O Hf O O O Hf O Hf O O O O Hf O O O O O Hf Hf Hf O O Hf Hf O O Hf O Hf Hf Hf Al O Al O O O Al Al Lu O O O O Lu O O O O Al Al", "tags": "11101000101010011001111111101001000111111101001000110011101000000100001011211122222121222121112122121111212211212121222222112212221211111211211211111111111111111111", "positions_angstrom": [[4.861, 1.418, 10.817], [2.436, 7.739, 10.113], [6.449, 4.422, 10.665], [7.817, 4.798, 8.243], [1.978, 4.104, 13.963], [1.522, 1.25, 6.493], [5.402, 3.393, 7.986], [4.64, 0.647, 6.624], [8.016, 9.802, 11.048], [2.52, 8.545, 5.673], [3.845, 4.515, 9.974], [1.077, 5.396, 6.973], [4.644, 0.2, 9.687], [9.558, 6.74, 8.205], [8.636, 4.002, 7.087], [9.591, 0.758, 9.303], [2.021, 7.368, 11.619], [3.071, 0.876, 6.379], [10.462, 2.067, 8.846], [6.704, 7.764, 12.138], [3.053, 7.946, 12.73], [7.425, 6.643, 9.971], [5.837, 10.044, 12.682], [9.273, 5.128, 12.13], [9.6, 1.171, 11.888], [3.132, 7.321, 14.279], [6.56, 9.191, 11.427], [1.106, 8.886, 6.39], [9.142, 3.701, 15.124], [4.436, 5.568, 5.991], [0.708, 10.421, 5.93], [0.459, 2.798, 10.187], [4.964, 9.688, 5.99], [10.241, 6.297, 6.785], [1.336, 2.779, 5.887], [1.457, 9.249, 16.693], [3.768, 5.123, 11.447], [7.53, 1.811, 10.254], [2.759, 2.962, 13.188], [8.632, 0.722, 10.594], [4.989, 6.149, 11.643], [9.512, 5.337, 10.516], [2.011, 4.146, 6.519], [0.541, 7.867, 12.02], [1.316, 8.785, 8.017], [4.153, 4.334, 8.471], [4.038, 6.002, 14.388], [5.995, 3.208, 6.462], [0.04, 7.7, 6.007], [4.352, 5.691, 7.612], [9.738, 3.567, 12.402], [10.63, 9.552, 17.687], [7.597, 3.036, 6.356], [9.241, 5.176, 6.118], [3.103, 10.188, 9.638], [0.172, 2.415, 11.722], [6.606, 5.979, 11.277], [9.753, 3.099, 7.828], [7.704, 5.479, 12.506], [5.626, 4.54, 5.597], [3.855, 8.33, 7.911], [4.02, 8.399, 6.282], [4.667, 7.1, 5.546], [5.421, 1.825, 5.858], [1.115, 1.322, 8.038], [5.58, 9.454, 10.161], [2.792, 3.655, 7.873], [5.012, 0.698, 8.208], [2.661, 8.774, 8.934], [3.067, 4.83, 5.477], [3.933, 1.86, 13.748], [8.626, 5.834, 9.173], [3.11, 1.11, 19.508], [4.9, 8.418, 18.249], [2.967, 2.518, 23.188], [6.426, 2.312, 12.707], [6.468, 7.384, 17.497], [1.605, 6.855, 14.614], [8.217, 8.916, 22.761], [2.965, 6.329, 21.666], [1.216, 8.917, 22.764], [1.217, 3.665, 22.763], [8.217, 7.442, 21.373], [2.283, 10.598, 17.101], [1.216, 10.167, 21.179], [1.205, 2.219, 18.409], [1.217, 2.194, 21.374], [6.468, 7.77, 23.187], [1.217, 4.917, 21.181], [10.537, 7.766, 13.966], [9.964, 10.21, 23.135], [8.863, 7.597, 15.122], [0.96, 4.854, 17.167], [9.817, 0.903, 19.595], [9.965, 2.518, 23.187], [6.383, 0.828, 19.574], [4.717, 8.915, 22.765], [8.215, 2.193, 21.373], [2.979, 2.144, 17.263], [6.466, 6.329, 21.665], [4.196, 3.496, 15.955], [4.834, 0.92, 17.361], [6.506, 6.253, 19.406], [10.056, 5.814, 19.519], [2.966, 7.769, 23.19], [8.135, 8.275, 17.843], [6.465, 1.08, 21.663], [9.966, 7.768, 23.189], [6.714, 3.583, 18.963], [3.249, 6.244, 19.474], [4.714, 4.915, 21.182], [4.567, 10.278, 19.107], [8.216, 10.166, 21.178], [8.919, 9.403, 16.401], [4.714, 10.165, 21.18], [2.196, 7.884, 17.074], [2.964, 10.21, 23.138], [2.966, 1.08, 21.664], [1.217, 7.443, 21.374], [9.966, 1.081, 21.662], [6.466, 2.52, 23.188], [6.466, 4.961, 23.14], [2.743, 9.184, 19.341], [3.922, 8.538, 14.982], [8.216, 3.665, 22.764], [4.716, 2.193, 21.375], [7.959, 0.783, 17.279], [4.716, 7.442, 21.377], [8.214, 4.916, 21.18], [2.963, 4.96, 23.14], [4.83, 4.755, 19.073], [9.966, 6.33, 21.665], [8.037, 5.55, 15.1], [6.34, 6.705, 15.439], [1.552, 2.366, 15.843], [1.192, 10.747, 19.069], [0.899, 4.187, 18.998], [9.966, 4.959, 23.137], [3.227, 3.696, 18.605], [8.086, 1.813, 19.0], [6.467, 10.211, 23.137], [8.256, 5.091, 19.008], [0.677, 3.997, 15.45], [4.716, 3.665, 22.765], [4.984, 5.248, 15.646], [8.746, 0.055, 14.716], [5.302, 2.814, 14.785], [2.292, 5.754, 11.652], [1.599, 2.095, 12.41], [3.867, 3.746, 12.291], [3.194, 7.717, 18.506], [6.34, 0.514, 16.548], [8.25, 1.907, 14.091], [6.588, 9.322, 16.092], [9.888, 5.821, 13.476], [6.337, 4.271, 14.833], [9.407, 3.428, 18.798], [5.856, 8.441, 14.311], [11.098, 9.223, 15.298], [7.998, 5.618, 17.058], [6.354, 1.489, 15.099], [4.979, 5.744, 17.33], [6.336, 2.779, 10.982], [5.124, 1.128, 12.609]]}, "run_times": ["melt and quench of 2 cells with the learned potential PET-MAD, 64 runs (164 atoms): 2,126 to 6,002 s each on 4 vCPUs (AMD EPYC, Intel Xeon).", "r²SCAN relaxation, 128 runs (164 atoms): 113 to 1,000 s each on 16 vCPUs (AMD EPYC, Intel Xeon).", "HSE06 single point, 4 runs (164 atoms): 379 to 558 s each on 16 vCPUs (AMD EPYC)."]}